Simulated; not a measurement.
{"title": "A matched pair for the selective deposition of Ru: Ru(EtCp)₂, with SiMe₃(NMe₂) as the inhibitor, on Ru(0001) and on chlorinated Si₃N₄", "precursor": "Ru(EtCp)₂ [bis(ethylcyclopentadienyl)ruthenium]", "inhibitor": "SiMe₃(NMe₂) [(dimethylamino)trimethylsilane]", "co-reactant": "H₂ [hydrogen]", "series": ["Selective deposition: Ru(EtCp)₂ [bis(ethylcyclopentadienyl)ruthenium], after SiMe₃(NMe₂) [(dimethylamino)trimethylsilane], on two surfaces. The first is bare Ru(0001), and the second is each member in turn"], "method": "Plane-wave PAW DFT, on periodic slabs. Learned potentials quenched any glass and proposed the poses and paths, and r²SCAN+rVV10 refined the lowest, so it gives the structures, bond lengths and charges. The other functionals' energies are single points on those structures, with hybrids only where the slab has a gap. A lower pose or path may exist, and only a few sorts of first reaction were searched. On a layer those were up to three sorts at what is left of the surface, and one attack on the inhibitor.", "known_errors": "Such calculations failed our test of whether they predict a measured selectivity. A kinetic rule, which we fixed beforehand, turned their energies into a call of growth on one surface, on the other, or with no selectivity. It was right for 22 of 50 published cases (44%), where always saying “no selectivity” is right for 25. Of the 25 selective cases it got 6 and had 3 backwards, and it called 9 of the other 25 selective. Where all the functionals agreed it was right for 19 of 38. On 24 further cases it got 11, as does that same guess. This tests the slabs, the energies and that rule together, and says nothing of any one energy's accuracy. The simpler comparisons of rates that are given here weren't tested themselves, and neither they nor the methods' agreement should be read as a forecast of whether or where a film grows. Each surface is one small, ideal patch, which is taken to stay as it is. A rate is that of the most reactive site that was found, however scarce, so a face with few such sites can seem as reactive as one with many. Steps, grain boundaries, dirt, later reactions, the precursor's decomposition in the gas and the growth of nuclei are left out, so a ratio of first steps' rates isn't a film's selectivity. This method's transition states missed our check against measurements: r²SCAN+rVV10 put 18 of 19, mostly of small molecules on silicon and metals, lower against the gas than experiments do, and was off by 0.38 eV on average (76% of their mean size, or 3.7 decades in a rate at 250 °C), and rev-vdW-DF2 by 0.30 eV (59%). A second check judged r²SCAN+rVV10's mean errors by pass marks that we fixed beforehand. Its measurements are mostly of small molecules, and its desorptions mostly of weakly bound ones, near 200 K. The 55 free-energy barriers to desorption from metals were 22% off, mostly too high, which passes, but is no better than guessing one value for all (rev-vdW-DF2 was 30% off, mostly too low, and misses). Without Au and Ag r²SCAN+rVV10's error is 32%, which would miss. The 31 on bare oxides and graphite were 18% off, which passes (rev-vdW-DF2 was 29% off, and misses). The 20 prefactors of desorption were 1.5 decades off, mostly too high, which only just passes, but is no better than guessing one value for all. The 16 free-energy barriers to a first reaction on metals were 26% off, mostly too low, which misses (rev-vdW-DF2 was 26% off, mostly too low, and misses). The 14 free-energy barriers to a layer's decomposition on metals were 51% off, mostly too high, which misses, and is no better than guessing one value for all (rev-vdW-DF2 was 50% off, and misses). The worst was four times too high, in a perfect layer that left its fragments no free site, and 3 more layers gave no value. The 10 chances that a precursor reacts at a collision were 4.2 decades off, too high in 8, which misses, and is no better than guessing one value for all (rev-vdW-DF2 was 4.0 decades off, too high in 8, and misses). About half of those references are our estimates from the dose that saturates a face, whereas the calculation is for its best site. The 12 chances that H₂ or CH₄ reacts at a collision with a metal were 1.6 decades off, too high in 12, which passes (rev-vdW-DF2 was 1.0 decades off, too high in 10, and passes). The 43 full layers' densities were 27% off, which misses. On metals the outcome was right for 42 of 43 molecules that react on heating, and 18 of 27 that leave whole, which misses. Another 5 of its slowest cases hadn't ended. No rate was checked for a precursor of Mo, Ru or Hf, on a native oxide, or for any precursor on a layer.", "definitions": "Energies are electronic ones, in eV, with no zero-point term. A binding energy, a top and a reaction energy count from the surface and the molecule apart, and are negative where they lie lower. A reaction's top is its highest saddle, or what stands in for one, and its products may lie higher still. Its barrier is that top above the whole molecule's bound state, as it's given. No barrier was searched between that state and the gas or a path's start, so the desorption barrier is taken as the binding's size. A reaction's values are those of the site where its path was followed, and its product may lie lower at another. A table of the fastest reaction's rates takes each method's own fastest at each temperature. But on a layer each reaction's way in from the gas was followed too, and gives the top where it's the harder step. A layer's loss counts from the intact layer, with any co-reactant apart. It's that of one of the better-held molecules, so a weaker one may go sooner, and the last ones later. A method that has no value for it is given r²SCAN+rVV10's in the fates. Those and the uptakes are a freshly dosed layer's, before any co-reactant. A star marks what is bound to the surface, and ·H a molecule or ligand that has taken up a hydrogen.", "rates": {"about": "Rates are by transition-state theory, from each named method's energies on r²SCAN+rVV10's structures, with a value for each temperature. The spread is the range of the methods' logarithms. rev-vdW-DF2 and optB88-vdW are close kin, so their agreement shows little. Gases are ideal, with their translation, rigid rotation, symmetry number and spin. Calculated vibrations are r²SCAN+rVV10's harmonic ones, of the whole molecule and of the surface's light atoms that it engages. A small imaginary one counts as real, and any under 50 cm⁻¹ is raised to that. Estimated vibrations come from a rule of ours, which turns a gas's rigid motions into soft vibrations and is fitted to calculated ones, so their prefactors are only typical ones. On 919 calculated states, most of them outside that fit, it misses the free energy's thermal part by 12% on average (about 13-fold in a rate at 280 °C), and by far more with bulky ligands, so it's shifted to match a like calculated state where there is one. For a bulky precursor that is bonded or reacting on an insulator's layer, that shift instead comes from fits of ours to how tightly its structure is held, made on about 4,000 calculated states. With each face left out in turn, they miss those states' thermal part by 5% on average (about threefold in a rate at 250 °C). They're less sure in the most crowded states, and at a top that is no saddle. On a conductor's layer the same fits are used, and are less sure, since they were made on insulators. They're corrected there by half of their mean miss on the clean face, for that precursor or else for others. Every site is taken to cover 0.2 nm², to match the calculated one, to ignore its neighbours and to trap each molecule that strikes it while it's empty. Desorption follows from that by detailed balance. “At once” marks a constant over kT/h, about 10¹³ s⁻¹, where this theory fails and no spread is given. A reaction's rate is how fast an unreacted site is converted for good, if that were its only reaction. A product can fall back until its by-product leaves, or until a further step uses it up, which is assumed to take a second. Only the time that a site spends unreacted is counted, so a rate can exceed that step's. A layer's group that leaves as a molecule counts as lost only once it's in the gas. An H atom that splits off an arriving molecule on a metal is assumed not to return. The rate includes the wait for a molecule, so it can't exceed the collisions, and methods that all reach that limit may still differ on the barrier. Tunnelling, other conformers and a weakly bound molecule's free gliding are left out, so the spread isn't the whole error. These are single steps on an ideal face, and not rates of growth.", "celsius": [150, 250, 350], "pressures_Pa": {"precursor": 10, "inhibitor": 100, "co-reactant": 100}}, "surfaces": {"Ru(0001)": {"is": "bare Ru(0001)", "work_function_eV": {"r²SCAN+rVV10": 5.15}}, "chlorinated Si₃N₄": {"is": "β-Si₃N₄(0001) with 6.0 Cl and 6.0 NH per nm²", "note": "The crystal's own narrow channels run straight through the slab, to its held back. Its lowest empty level lies at its back.", "slab's_band_edges_from_the_vacuum_eV": {"r²SCAN+rVV10": {"highest_filled": -6.46, "lowest_empty": -1.82}, "HSE06-D3(BJ)": {"highest_filled": -7.08, "lowest_empty": -2.04}}}}, "precursor_on_the_clean_surfaces": {"Ru(0001)": {"cell": "1.01 nm², 64 atoms before the gas, 3×3 k-points and 510 eV", "doubts": ["Some of these results are doubtful; see the notes after them."], "whole_molecule": {"held_by": "3 bonds between its Ru and the face's Ru and 5 bonds between its C and the face's Ru", "shortest_distances_Å": {"its Ru to the face's Ru": 2.56, "its C to the face's Ru": 2.14}, "its_most_stretched_bond": "Ru–C, by 114%", "bader_charge_of_the_bound_molecule_e": -0.38, "binding_energy_eV": {"r²SCAN+rVV10": -3.15, "rev-vdW-DF2": -2.7, "optB88-vdW": -2.62, "spread": "0.53 eV (17%)"}, "vibrations": "calculated", "desorption": {"log10_prefactor_per_second_at_250_C": 18.1, "log10_rate_constant_per_second": {"r²SCAN+rVV10": [-20.3, -13.0, -8.0], "rev-vdW-DF2": [-15.0, -8.6, -4.3], "optB88-vdW": [-14.0, -7.9, -3.7], "spread": [6.3, 5.1, 4.3]}}}, "fastest_reaction_by_r²SCAN+rVV10_at_250_C": {"equation": "Ru(EtCp)₂ → C₁₄H₁₇Ru* + H*, by C–H scission", "doubts": ["Its top is the highest structure on the lowest way through all that DFT's search calculated, and may be no true saddle.", "Some of these results are doubtful; see the notes after them."], "sort": "scission of one of its C–H bonds", "lengths_at_its_top_Å": {"C–H, parting": 1.44}, "bader_charge_of_the_gas's_atoms_at_its_end_e": -0.59, "barrier_eV": {"r²SCAN+rVV10": 0.21, "rev-vdW-DF2": 0.18, "optB88-vdW": 0.22, "spread": "0.04 eV (19%)"}, "reaction_energy_eV": {"r²SCAN+rVV10": -3.94, "rev-vdW-DF2": -3.44, "optB88-vdW": -3.31, "spread": "0.63 eV (16%)"}, "vibrations": "calculated", "log10_prefactor_per_second_at_250_C": 13.0, "notes_on_the_results": {"doubts": ["An approximate top stands in for its transition state, so its rate is rough.", "On its path the molecule comes near its periodic image, so the values include that contact."]}}, "log10_rate_of_the_fastest_reaction_per_site_per_second": {"r²SCAN+rVV10": [4.2, 4.1, 4.1], "rev-vdW-DF2": [4.2, 4.1, 4.1], "optB88-vdW": [4.2, 4.1, 4.1], "spread": [0.0, 0.0, 0.0]}, "other_reactions": [{"equation": "Ru(EtCp)₂ → Ru(EtCp)* + EtCp*", "no_result": "DFT followed it, but its top, its product or its rate was unsound, so its values are left out. As calculated it wasn't clearly faster than those that are given, though it might be."}], "notes_on_the_results": {"doubts": ["The bound molecule comes within 2.3 Å of its periodic image, so its energy includes that contact.", "The bound molecule has a bond far longer than in the gas (Ru–C, by 114%), so it's only loosely called whole. Its binding, and the barriers that count from it, are those of a molecule that has already opened or partly come apart."]}}, "chlorinated Si₃N₄": {"cell": "1.50 nm², 141 atoms before the gas, 1×1 k-points and 510 eV", "whole_molecule": {"held_by": "no bond or hydrogen bond, going by distances", "shortest_distances_Å": {"its H to the face's Cl": 2.8}, "bader_charge_of_the_bound_molecule_e": 0.0, "binding_energy_eV": {"r²SCAN+rVV10": -0.57, "rev-vdW-DF2": -0.53, "optB88-vdW": -0.78, "HSE06-D3(BJ)": -0.68, "ωB97M-V": -0.67, "spread": "0.25 eV (44%)"}, "vibrations": "calculated", "desorption": {"log10_prefactor_per_second_at_250_C": 17.1, "log10_rate_constant_per_second": {"r²SCAN+rVV10": [11.7, 12.7, "at once"], "rev-vdW-DF2": [12.1, "at once", "at once"], "optB88-vdW": [9.2, 10.7, 11.7], "HSE06-D3(BJ)": [10.3, 11.6, 12.5], "ωB97M-V": [10.5, 11.7, 12.6], "spread": [2.9, null, null]}}}, "reactions": [{"equation": "N–H* + Ru(EtCp)₂ → N–Ru(EtCp)* + EtCpH", "notes_on_the_results": {"doubts": ["No path was found."]}}]}}, "inhibitor_on_the_clean_surfaces": {"Ru(0001)": {"cell": "1.01 nm², 64 atoms before the gas, 3×3 k-points and 510 eV", "whole_molecule": {"held_by": "1 bond between its N and the face's Ru", "shortest_distances_Å": {"its N to the face's Ru": 2.35}, "its_most_stretched_bond": "Si–N, by 5%", "bader_charge_of_the_bound_molecule_e": 0.03, "binding_energy_eV": {"r²SCAN+rVV10": -1.45, "rev-vdW-DF2": -1.1, "optB88-vdW": -1.15, "spread": "0.35 eV (24%)"}, "vibrations": "calculated", "desorption": {"log10_prefactor_per_second_at_250_C": 18.7, "log10_rate_constant_per_second": {"r²SCAN+rVV10": [1.7, 5.0, 7.2], "rev-vdW-DF2": [5.9, 8.4, 10.0], "optB88-vdW": [5.3, 7.9, 9.6], "spread": [4.2, 3.4, 2.8]}}}, "fastest_reaction_by_r²SCAN+rVV10_at_250_C": {"equation": "SiMe₃(NMe₂) → C₅H₁₄NSi* + H*, by C–H scission", "doubts": ["Some of these results are doubtful; see the notes after them."], "sort": "scission of one of its C–H bonds", "lengths_at_its_top_Å": {"C–H, parting": 1.45}, "bader_charge_of_the_gas's_atoms_at_its_end_e": -0.6, "barrier_eV": {"r²SCAN+rVV10": 0.3, "rev-vdW-DF2": 0.34, "optB88-vdW": 0.47, "spread": "0.17 eV (57%)"}, "top_eV": {"r²SCAN+rVV10": -1.16, "rev-vdW-DF2": -0.77, "optB88-vdW": -0.69, "spread": "0.47 eV (41%)"}, "reaction_energy_eV": {"r²SCAN+rVV10": -2.25, "rev-vdW-DF2": -1.81, "optB88-vdW": -1.68, "spread": "0.57 eV (25%)"}, "vibrations": "calculated", "log10_prefactor_per_second_at_250_C": 12.0, "notes_on_the_results": {"doubts": ["Its reaction energy is that of a lower form of the product, to which no way was calculated."]}}, "log10_rate_of_the_fastest_reaction_per_site_per_second": {"r²SCAN+rVV10": [5.4, 5.3, 5.3], "rev-vdW-DF2": [5.4, 5.3, 5.1], "optB88-vdW": [5.4, 5.2, 4.7], "spread": [0.0, 0.1, 0.6]}, "other_reactions": [{"equation": "SiMe₃(NMe₂) → SiMe₃* + NMe₂*", "doubts": ["Some of these results are doubtful; see the notes after them."], "r²SCAN+rVV10": {"reaction_energy_eV": -2.14}, "notes_on_the_results": {"doubts": ["No path was found.", "On its path the molecule comes near its periodic image, so the values include that contact.", "Its reaction energy is that of a lower form of the product, to which no way was calculated."]}}]}, "chlorinated Si₃N₄": {"cell": "1.50 nm², 141 atoms before the gas, 1×1 k-points and 510 eV", "whole_molecule": {"held_by": "no bond or hydrogen bond, going by distances", "shortest_distances_Å": {"its N to the face's Cl": 3.1}, "bader_charge_of_the_bound_molecule_e": 0.01, "binding_energy_eV": {"r²SCAN+rVV10": -0.41, "rev-vdW-DF2": -0.39, "optB88-vdW": -0.57, "HSE06-D3(BJ)": -0.49, "ωB97M-V": -0.47, "spread": "0.18 eV (44%)"}, "vibrations": "calculated", "desorption": {"log10_rate_constant_per_second": {"r²SCAN+rVV10": [12.8, "at once", "at once"], "rev-vdW-DF2": ["at once", "at once", "at once"], "optB88-vdW": [10.9, 12.0, 12.7], "HSE06-D3(BJ)": [11.8, 12.7, "at once"], "ωB97M-V": [12.1, 12.9, "at once"]}}}, "fastest_reaction_by_r²SCAN+rVV10_at_250_C": {"equation": "Cl* + SiMe₃(NMe₂) → NMe₂* + SiMe₃Cl", "doubts": ["Some of these results are doubtful; see the notes after them."], "sort": "a swap of its NMe₂ for the face's Cl", "lengths_at_its_top_Å": {"Cl–Si, parting": 3.86, "Si–N, parting": 1.92, "Si–Cl, forming": 3.35, "N–Si, forming": 2.57}, "barrier_eV": {"r²SCAN+rVV10": 3.67, "rev-vdW-DF2": 3.54, "optB88-vdW": 3.54, "HSE06-D3(BJ)": 3.83, "ωB97M-V": 3.74, "spread": "0.29 eV (8%)"}, "top_eV": {"r²SCAN+rVV10": 3.26, "rev-vdW-DF2": 3.15, "optB88-vdW": 2.97, "HSE06-D3(BJ)": 3.34, "ωB97M-V": 3.28, "spread": "0.37 eV (11%)"}, "reaction_energy_with_the_by_product_in_the_gas_eV": {"r²SCAN+rVV10": -0.23, "rev-vdW-DF2": -0.18, "optB88-vdW": -0.22, "HSE06-D3(BJ)": -0.21, "ωB97M-V": -0.29, "spread": "0.11 eV (48%)"}, "desorption_barrier_of_the_by_product_eV": {"r²SCAN+rVV10": 0.31, "rev-vdW-DF2": 0.3, "optB88-vdW": 0.43, "HSE06-D3(BJ)": 0.39, "ωB97M-V": 0.36, "spread": "0.13 eV (42%)"}, "vibrations": "calculated", "log10_prefactor_per_second_at_250_C": 7.9, "notes_on_the_results": {"doubts": ["One of its bonds parts where no saddle was located, so its saddle is that of another stage."]}}, "log10_rate_of_the_fastest_reaction_per_site_per_second": {"r²SCAN+rVV10": [-43.6, -35.9, -30.7], "rev-vdW-DF2": [-42.3, -34.8, -29.8], "optB88-vdW": [-40.2, -33.1, -28.4], "HSE06-D3(BJ)": [-44.6, -36.7, -31.4], "ωB97M-V": [-43.8, -36.1, -30.8], "spread": [4.4, 3.6, 3.0]}}}, "inhibitor_layers": {"Ru(0001)": {"form": "a layer of SiC₅H₁₄N from SiMe₃(NMe₂), held by C–Ru and N–Ru bonds (SiMe₃(NMe₂) → SiC₅H₁₄N* + ½ H₂)", "molecules_in_the_cell": 3, "molecules_per_nm2": 1.9, "height_Å": 5.4, "bonds_to_the_face": {"C–Ru": {"for_each_molecule": 3.0, "mean_Å": 2.33}, "N–Ru": {"for_each_molecule": 1.0, "mean_Å": 2.34}}, "share_of_the_face_hidden_from_above": 0.8, "widest_opening_from_above_Å": 1.8, "widest_opening_with_one_missing_Å": 7.6, "energy_of_adding_the_first_eV": {"r²SCAN+rVV10": -1.65, "rev-vdW-DF2": -1.35, "optB88-vdW": -1.29, "spread": "0.36 eV (22%)"}, "loss_by_heat": {"equation": "C₅H₁₄NSi* → CH₂* + C₄H₁₂NSi*", "doubts": ["Only the scission of one of each molecule's Si–C bonds was searched. Its other bonds may part far sooner.", "Some of these results are doubtful; see the notes after them."], "top_eV": {"r²SCAN+rVV10": 0.25, "rev-vdW-DF2": 0.23, "optB88-vdW": 0.3, "spread": "0.07 eV (28%)"}, "reaction_energy_eV": {"r²SCAN+rVV10": -0.73, "rev-vdW-DF2": -0.68, "optB88-vdW": -0.59, "spread": "0.14 eV (19%)"}, "vibrations": "calculated and estimated", "log10_rate_of_crossing_its_top_per_molecule_per_second": {"r²SCAN+rVV10": [10.1, 10.6, 11.0], "rev-vdW-DF2": [10.3, 10.8, 11.1], "optB88-vdW": [9.4, 10.1, 10.5], "spread": [0.9, 0.7, 0.6]}, "notes_on_the_results": {"doubts": ["By r²SCAN+rVV10 at 250 °C its product mostly falls back, so its rate of crossing is an upper limit on its decomposing by this path.", "Another proposed path, which might be lower, came to nothing in DFT.", "In C₅H₁₄NSi* → CH₂* + C₄H₁₂NSi* nothing was followed to the gas. Its products were reached by no joined path, and may still lie far above their lowest places. So the molecule may decompose nearly as fast as it crosses that top.", "Its reaction energy is that of a lower form of the product, to which no way was calculated."]}}, "loss_by_H₂": {"equation": "C₅H₁₄NSi* + H₂ → SiMe₃(NMe₂) + H*", "doubts": ["Some of these results are doubtful; see the notes after them."], "top_eV": {"r²SCAN+rVV10": -0.13, "rev-vdW-DF2": 0.01, "optB88-vdW": 0.06, "spread": "0.19 eV (146%)"}, "reaction_energy_with_the_by_product_in_the_gas_eV": {"r²SCAN+rVV10": 0.61, "rev-vdW-DF2": 0.45, "optB88-vdW": 0.54, "spread": "0.16 eV (26%)"}, "vibrations": "calculated", "log10_rate_per_molecule_per_second": {"r²SCAN+rVV10": [-1.6, 2.5, 4.5], "rev-vdW-DF2": [1.6, 3.6, 3.9], "optB88-vdW": [2.0, 3.4, 3.5], "spread": [3.6, 1.1, 1.0]}, "notes_on_the_results": {"doubts": ["Its path passes through a minimum at -1.14 eV in r²SCAN+rVV10, and its rate includes the wait there, with another state's vibrations standing in for that minimum's.", "This is of H₂'s binding. The face has rearranged under the bound molecule, in that 2 of its Ru–C and 1 of its Ru–H bonds parted. The binding includes that, and no barrier to it was searched for.", "This is of H₂'s binding. The bound molecule has a bond far longer than in the gas (H–H, by 31%), so it's only loosely called whole.", "The layer is crowded, in that its weakest molecule gains 0.4 eV less than a lone one in r²SCAN+rVV10. Any one molecule's loss can relieve that, so a fast loss may only thin the layer."]}}}, "chlorinated Si₃N₄": {"no_layer": "No layer was built, since by r²SCAN+rVV10 the whole molecule leaves within a second even at 100 °C, and no reaction that was found would leave a lasting product within an hour at 1 kPa and up to 400 °C."}}, "precursor_on_a_full_layer": {"Ru(0001)": {"note": "These take the layer as given, though r²SCAN+rVV10 doesn't show it to stay at 150 or 250 or 350 °C.", "cell": "1.57 nm², with 163 atoms in the slab and its layer, 2×2 k-points and a cutoff of 510 eV", "not_searched": ["The clean face's reaction Ru(EtCp)₂ → Ru(EtCp)* + EtCp* wasn't searched here."], "whole_molecule": {"held_by": "no bond or hydrogen bond, going by distances", "shortest_distances_Å": {"its H to an inhibitor's H": 2.06}, "height_of_its_Ru_above_the_undisturbed_layer's_highest_heavy_atom_Å": 2.9, "bader_charge_of_the_bound_molecule_e": -0.01, "binding_energy_eV": {"r²SCAN+rVV10": -0.63, "rev-vdW-DF2": -0.56, "optB88-vdW": -0.82, "spread": "0.26 eV (41%)"}, "vibrations": "estimated", "desorption": {"log10_rate_constant_per_second": {"r²SCAN+rVV10": [12.0, "at once", "at once"], "rev-vdW-DF2": [12.8, "at once", "at once"], "optB88-vdW": [9.8, 11.4, 12.5], "spread": [3.0, null, null]}}}, "fastest_reaction_by_r²SCAN+rVV10_at_250_C": {"equation": "Ru(EtCp)₂ → C₁₄H₁₇Ru* + H*, by C–H scission", "doubts": ["Some of these results are doubtful; see the notes after them."], "sort": "scission of one of its C–H bonds", "lengths_at_its_top_Å": {"C–H, parting": 1.51}, "barrier_eV": {"r²SCAN+rVV10": 0.75, "rev-vdW-DF2": 0.95, "optB88-vdW": 0.91, "spread": "0.20 eV (27%)"}, "reaction_energy_eV": {"r²SCAN+rVV10": -0.47, "rev-vdW-DF2": -0.14, "optB88-vdW": -0.47, "spread": "0.33 eV (70%)"}, "vibrations": "estimated", "log10_prefactor_per_second_at_250_C": 12.6, "notes_on_the_results": {"doubts": ["By r²SCAN+rVV10 at 250 °C its H could return within a second, so its rate holds only if that H is carried off.", "The search moved inhibitors by up to 2.6 Å across the face, and the energies include that. No barrier to those moves was calculated, so the layer may block more than this shows."]}}, "log10_rate_of_the_fastest_reaction_per_site_per_second": {"r²SCAN+rVV10": [-1.5, -1.6, -1.6], "rev-vdW-DF2": [-4.8, -4.3, -3.8], "optB88-vdW": [-1.3, -1.4, -1.4], "spread": [3.5, 2.9, 2.4]}}}, "precursor_on_a_layer_with_one_molecule_missing": {"Ru(0001)": {"note": "These take the layer as given, though r²SCAN+rVV10 doesn't show it to stay at 150 or 250 or 350 °C.", "cell": "1.57 nm², with 142 atoms in the slab and its layer, 2×2 k-points and a cutoff of 510 eV", "not_searched": ["No further reaction was searched, since in the learned potential the precursor reacts freely with the face itself."], "whole_molecule": {"held_by": "bonding of its Ru to the face's Ru, bonding of its H to the face's Ru and bonding of its C to the face's Ru", "shortest_distances_Å": {"its H to the face's Ru": 1.79, "its Ru to the face's Ru": 2.47}, "height_of_its_Ru_above_the_undisturbed_layer's_highest_heavy_atom_Å": -2.6, "bader_charge_of_the_bound_molecule_e": -0.33, "binding_energy_eV": {"r²SCAN+rVV10": -0.91, "rev-vdW-DF2": -0.58, "optB88-vdW": -0.83, "spread": "0.33 eV (36%)"}, "vibrations": "estimated", "desorption": {"log10_prefactor_per_second_at_250_C": 18.0, "log10_rate_constant_per_second": {"r²SCAN+rVV10": [6.7, 8.9, 10.3], "rev-vdW-DF2": [10.6, 12.0, 13.0], "optB88-vdW": [7.6, 9.6, 10.9], "spread": [3.9, 3.1, 2.7]}}}, "fastest_reaction_by_r²SCAN+rVV10_at_250_C": {"equation": "Ru(EtCp)₂ → C₁₄H₁₇Ru* + H*, by C–H scission", "doubts": ["Some of these results are doubtful; see the notes after them."], "sort": "scission of one of its C–H bonds", "lengths_at_its_top_Å": {"C–H, parting": 1.4}, "barrier_eV": "Its top lies below the bound state that is given.", "top_eV": {"r²SCAN+rVV10": -1.06, "rev-vdW-DF2": -0.71, "optB88-vdW": -0.91, "spread": "0.35 eV (33%)"}, "reaction_energy_eV": {"r²SCAN+rVV10": -1.36, "rev-vdW-DF2": -0.99, "optB88-vdW": -1.31, "spread": "0.37 eV (27%)"}, "vibrations": "estimated", "notes_on_the_results": {"doubts": ["By r²SCAN+rVV10 at 250 °C its H could return within a second, so its rate holds only if that H is carried off.", "Its saddle wasn't followed down to the reactants and the products."]}}, "log10_rate_of_the_fastest_reaction_per_site_per_second": {"r²SCAN+rVV10": [4.2, 4.1, 4.1], "rev-vdW-DF2": [4.2, 4.1, 4.1], "optB88-vdW": [4.2, 4.1, 4.1], "spread": [0.0, 0.0, 0.0]}}}, "comparison": {"about": "These are calculated steps on ideal slabs, and no forecast of whether or where a film grows, even where the methods agree. A rule that we built on such steps called 22 of 50 published cases of selective deposition rightly (44%), where always saying “no selectivity” gets 25. What follows comes from the same states as the rates above. The precursor's uptake is how often an empty site gains it for at least a second. Where the bound molecule stays that long, every collision is assumed to count, less any that a calculated saddle before that state turns back. Otherwise it's the collisions times the chance of its likeliest reaction that leaves its central atom there. It has a range where a product can fall back or carry that atom off, or where the whole molecule, if it ignored its neighbours, would fill most sites but leaves within a second, as the further step that uses that state up takes a second or no time. Where r²SCAN+rVV10 has a by-product leave within that second, its calculated exit is the further step, and gives no range. By our own criterion the inhibitor stays where a lone molecule takes the layer's form within 100 s at 100 Pa, and then can't return to the gas within a second. A form that loses an H to a metal, or an acidic one to a bare metallic nitride's N or a metal's adsorbed O (whose hop to the metal is assumed), stays instead unless it's over 0.2 eV uphill in free energy, with that H adsorbed or gone as H₂ at 0.1 Pa, and always where we lack the H's energy. The layer is then taken to be complete, unless heat removes one of its molecules, or takes one over the top of a scission on a metal (other than a β hydrogen's), within a second, which may only thin it, and the precursor then has no rate. Nor has it where a form that wouldn't last crosses such a top, or loses one of two fragments other than H, sooner than it returns to the gas. Otherwise, where no form stays the surface is taken to be clean, though a few molecules may still break there, and where only another form does, whose layer wasn't calculated, the precursor has no rate. A layer is full by our own cut-off on what a further molecule gains, and a missing molecule's site is as it was before the inhibitor came. Further bonds, cross-links and reactions of a molecule's leftover ligands are left out, and only a few sorts of loss were searched. A form that has given off a by-product is assumed not to return, though on a hydroxylated oxide it might, by taking a neighbouring OH's proton.", "the_inhibitor's_fate": {"Ru(0001)": {"note": "These leave out a possible way of decomposing, which wasn't searched.", "r²SCAN+rVV10": ["thins or decomposes", "thins or decomposes", "thins or decomposes"], "rev-vdW-DF2": ["thins or decomposes", "thins or decomposes", "thins or decomposes"], "optB88-vdW": ["thins or decomposes", "thins or decomposes", "thins or decomposes"]}, "chlorinated Si₃N₄": {"r²SCAN+rVV10": ["reacts too slowly to stay", "reacts too slowly to stay", "reacts too slowly to stay"], "rev-vdW-DF2": ["reacts too slowly to stay", "reacts too slowly to stay", "reacts too slowly to stay"], "optB88-vdW": ["reacts too slowly to stay", "reacts too slowly to stay", "reacts too slowly to stay"], "HSE06-D3(BJ)": ["reacts too slowly to stay", "reacts too slowly to stay", "reacts too slowly to stay"], "ωB97M-V": ["reacts too slowly to stay", "reacts too slowly to stay", "reacts too slowly to stay"]}}, "at_250_C": {"the inhibitor": "By r²SCAN+rVV10, on Ru(0001) the inhibitor thins or decomposes, and on chlorinated Si₃N₄ it reacts too slowly to stay. On Ru(0001) heat breaks up a better-held molecule of the layer in very roughly 10^-11 s (C₅H₁₄NSi* → CH₂* + C₄H₁₂NSi*, -0.7 eV), though its fragments may rejoin. What that leaves can differ from the calculated gap. On Ru(0001) H₂ removes a better-held molecule of the layer in about 10^-3 s (C₅H₁₄NSi* + H₂ → SiMe₃(NMe₂) + H*, +0.6 eV), which may only thin it, as it's crowded. What that leaves can differ from the calculated gap.", "without the inhibitor": "By r²SCAN+rVV10, on Ru(0001) the precursor binds by 3.2 eV and stays, and is assumed to be taken up at every collision, which is an upper limit, as any barrier on its way in is left out. On Ru(0001) its bound state already has a bond far longer than in the gas, and so is partly reacted. On chlorinated Si₃N₄ the precursor's uptake isn't known here. On chlorinated Si₃N₄ a reaction whose path wasn't found could be faster."}}}